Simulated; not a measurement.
{"formula": "CaPtH6", "space_group": "R-3m", "property": "Bader charges", "method": {"name": "r²SCAN, with Bader's analysis of the density", "program": "our DFT code", "known_error": "In our tests on over 100 crystals, our DFT code's and VASP's mean charges of an element differed by 0.01 e in the median, and by about 0.3 e at most, in perchlorates, where our DFT code's match a calculation with all the electrons."}, "notes": ["A Bader charge is not an oxidation state: in a salt it's usually smaller, and in an alloy it also counts how the atoms share the space.", "Our own script averages the atoms' charges, and gives any maximum of the density on a bond between two like atoms of a non-metal or metalloid to those atoms.", "The values leave out spin–orbit coupling.", "The remaining notes are on the crystal's structure and ground state.", "The gap in r²SCAN is typically 20 to 30% too narrow, by our tests.", "With spin–orbit coupling a gap in r²SCAN is usually too narrow, so it needn't be nearer the real one than the gap without."], "caution": "The crystal's structure or ground state is in some doubt; see the notes after the results.", "structure": {"cell": {"a": 4.621, "c": 12.071}, "sites": [["Ca", "3a", 0, 0, 0], ["Pt", "3b", 0, 0, 0.5], ["H", "18h", 0.1652, 0.8348, 0.2424]], "relaxed_in": "r²SCAN", "starting_structure": "a calculated one, made by putting other elements into a structure from the Materials Project or the Crystallography Open Database and relaxing it with the learned potential PET-OMat"}, "values": {"mean_charges_e": {"Ca": 1.61, "Pt": -0.01, "H": -0.27}, "mean_basin_volumes_Å3": {"Ca": 13.7, "Pt": 20.7, "H": 6.7}}, "ground_state": {"method": "r²SCAN", "program": "our DFT code", "energy_above_hull_meV_per_atom": 18, "magnetic_order": "none"}, "notes_on_the_results": {"notes": ["The remaining notes are on the crystal's structure and ground state.", "The crystal lies 18 meV per atom above another structure of this formula, one from our own calculations in space group F-43m."]}, "run_times": {"this_property": ["Our DFT code, r²SCAN single point with Bader charges (8 atoms, 8×8×8 k-mesh): 6 s on 4 vCPUs (Intel Xeon)."]}}